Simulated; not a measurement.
{"what": "The passage of one Rh atom through monolayer h-BN with a Stone–Wales defect.", "series": ["Metals through monolayer h-BN with a Stone–Wales defect (the metal changes)", "Rh through openings in monolayer h-BN (the opening changes)", "Rh through sheets with a Stone–Wales defect (the sheet changes)"], "method": "Plane-wave PAW DFT in our DFT code, with a smooth cutoff about 510 eV, Gaussian smearing of 0.01 eV, a dipole correction and a search for lower electronic states at each minimum and top. Structures, and every value that names no other method, are from r²SCAN+rVV10 on Γ alone, at its own lattice constant. The values of HSE06+rVV10, rev-vdW-DF2, RPBE are single points at those structures, and not their own minima or saddles. HSE06's rVV10 has our DFT code's own fitted damping. RPBE has no dispersion. The periodic cell is neutral, with one guest, and the sheet free-standing, with no substrate, metal film or field. Energies are static, with no zero-point or thermal terms, and with collinear spin and no spin–orbit coupling.", "search": "The learned potential PET-MAD-S 1.6 proposed the structures: it dropped the atom on up to ten spots of each face (or of one, where they're alike) and put it at 16 random places in the sheet, all within 2.5 Å of the defect's middle, and relaxed 15 ways through, of which 3 had their minima relaxed in DFT. The minima and tops given here were then relaxed in r²SCAN+rVV10, with every atom free and the cell fixed, the tops by a climbing elastic band. The atom was also dropped into the widest channel in r²SCAN+rVV10 itself. The path is the lowest over all those hops, which may be joined through copies by symmetry. Hops that looked far lower than the highest weren't climbed. No path was tried on which the atom stays behind in place of one of the sheet's, so a lower route may exist.", "lab_check": "The barriers are unchecked, as we found no measured one for a metal's passage through a known opening. Against related measurements, mostly on supported sheets or bulk crystals, r²SCAN+rVV10 missed two of our marks. Taking a top under the free atom's energy plus 0.3 eV as passable, it gave 4 of 5 reported outcomes (3 of them inferred with DFT's help), but not the only one that was blocked, Au at bilayer silica. For K on graphene it gave a binding 46% (0.46 eV) stronger, and a height just over 7% lower, than those on graphite, against marks of 25% and 7%. It met our marks on 6 bond lengths in graphene's holes (1.2% off on average; 4 are EXAFS fits of N-doped carbon powders) and on adatoms' sites and magnetism (5 of 6 right, but not Co's site).", "known_errors": "The search can miss a lower path or minimum. A second one, with other random starts and twice the effort, moved 5 of 58 random cases' barriers by over 0.1 eV: one down by 0.4 eV (53%), and four up by 8 to 14%. Another learned potential led DFT to a barrier over 0.1 eV lower in 2 of 27 (by 4 to 5%), and to such a deeper minimum in 1 of 28 (by 7% of its binding). Cells about twice as large moved 10 barriers by 0.05 eV on average (1.5% of their mean, but 45% of the smallest), and their binding energies by up to 7%, though the cases that depend most on the k-mesh weren't among them. In 4 cases VASP, on the same structures, differed by up to 0.02 eV in the barrier (at most 8%) and up to 0.13 eV in the binding energy (29% of that one).", "definitions": "A minimum counts if the guest has pulled none of the sheet's atoms from its place and lies within 3.3 Å of the defect's axis, or else only where no other was found. A landing is the lowest such one that an atom dropped from that side relaxed into, which can lie within the sheet, or at which the proposed paths stopped at over 0.5 Å from the middle on that side, if the way from there has the same top. A barrier is the path's top over that landing, so it leaves out the energy to get away again afterwards. The binding energy is the free atom's and the empty sheet's, less that of the deepest minimum that counts, which needn't lie on the path. A height is over the sheet's middle plane, as that lies about the atom. The solid metal is fcc Rh.", "empty_sheet": {"cell": "B36N36", "unstrained_lattice_constant_A": 2.499, "faces_are_alike": false, "widest_straight_channel_radius_to_the_nuclei_A": 1.52, "buckling_A": 1.64, "cell_moment_muB": {"r²SCAN+rVV10": 0.0, "HSE06+rVV10": 0.0, "rev-vdW-DF2": 0.0, "RPBE": 0.0}, "highest_filled_and_lowest_empty_level_from_the_upper_vacuum_eV": {"r²SCAN+rVV10": [-5.66, -1.74], "HSE06+rVV10": [-6.22, -1.52]}, "about": "This is the lowest form that was found from starts near the plain cut. One whose atoms have hopped to other sites could be lower.", "largest_move_as_the_opening_relaxed_A": 0.89}, "free_atom_moment_muB": {"r²SCAN+rVV10": 3.0, "HSE06+rVV10": 3.0, "rev-vdW-DF2": 3.0, "RPBE": 3.0}, "outcome": "In the atom's deepest minimum the rotated bond has turned back, so the defect is gone, which gains the sheet alone 7.2 eV in r²SCAN+rVV10. The lowest path that was found goes by way of that healed sheet, so its top is no barrier for passing through the defect, and neither that nor a binding energy is given.", "landing_from_above": {"height_A": 1.73, "nearest_neighbours_A": {"N": [2.18], "B": [2.19, 2.29, 2.31]}, "guest_hirshfeld_moment_muB": 0.92, "guest_bader_charge_e": 0.17, "largest_move_of_a_sheet_atom_A": 0.19, "cell_moment_muB": {"r²SCAN+rVV10": 1.0, "HSE06+rVV10": 1.0, "rev-vdW-DF2": 1.0, "RPBE": 1.0}, "highest_filled_and_lowest_empty_level_from_the_upper_vacuum_eV": {"r²SCAN+rVV10": [-4.61, -3.24], "HSE06+rVV10": [-5.23, -2.48]}}, "landing_from_below": {"height_A": -2.14, "nearest_neighbours_A": {"B": [1.95, 1.98]}, "guest_hirshfeld_moment_muB": 0.86, "guest_bader_charge_e": -0.42, "sheet_bonds_opened": ["B–B from 1.69 to 2.20 Å"], "largest_move_of_a_sheet_atom_A": 0.75, "cell_moment_muB": {"r²SCAN+rVV10": 1.0, "HSE06+rVV10": 1.0, "rev-vdW-DF2": 1.0, "RPBE": 1.0}, "highest_filled_and_lowest_empty_level_from_the_upper_vacuum_eV": {"r²SCAN+rVV10": [-5.01, -3.6], "HSE06+rVV10": [-5.5, -3.02]}}, "deepest_minimum": {"height_A": -1.97, "nearest_neighbours_A": {"N": [2.12], "B": [2.28, 2.28]}, "guest_hirshfeld_moment_muB": 0.94, "guest_bader_charge_e": 0.12, "sheet_bonds_opened": ["B–B from 1.69 to 2.49 Å", "N–N from 1.45 to 2.52 Å"], "sheet_bonds_made": ["B–N from 2.47 to 1.47 Å", "B–N from 2.64 to 1.44 Å"], "largest_move_of_a_sheet_atom_A": 1.07, "cell_moment_muB": {"r²SCAN+rVV10": 1.0, "HSE06+rVV10": 1.0, "rev-vdW-DF2": 1.0, "RPBE": 1.0}, "highest_filled_and_lowest_empty_level_from_the_upper_vacuum_eV": {"r²SCAN+rVV10": [-4.39, -3.24], "HSE06+rVV10": [-5.14, -2.6]}}, "top_of_the_path": {"height_A": 2.22, "nearest_neighbours_A": {"N": [1.92, 2.29]}, "guest_hirshfeld_moment_muB": 0.84, "guest_bader_charge_e": 0.21, "largest_move_of_a_sheet_atom_A": 0.54, "cell_moment_muB": {"r²SCAN+rVV10": 1.0, "HSE06+rVV10": 1.0, "rev-vdW-DF2": 1.0, "RPBE": 1.0}, "highest_filled_and_lowest_empty_level_from_the_upper_vacuum_eV": {"r²SCAN+rVV10": [-3.85, -2.88], "HSE06+rVV10": [-4.42, -2.29]}, "energy_of_bending_the_sheet_alone_eV": 0.76}, "path": {"about": "From above to below, in r²SCAN+rVV10. Energies count from the landing from above, and the images' include the smearing's entropy.", "steps": [{"minimum_eV": 0.0, "height_A": 1.73, "nearest_neighbours_A": {"N": [2.18], "B": [2.19, 2.29, 2.31]}}, {"hop": "climbed", "top_eV": 1.35, "images_height_A": [1.73, 1.79, 2.1, 2.22, 2.03, 2.05], "images_eV": [0.0, 0.04, 0.39, 1.35, -0.52, -0.63], "images_cell_moment_muB": [1.0, 1.0, 1.0, 1.0, 1.0, 1.0]}, {"minimum_eV": -0.63, "height_A": 2.05, "nearest_neighbours_A": {"N": [1.91, 1.92]}}, {"hop": "climbed", "top_eV": 0.27, "images_height_A": [2.05, 1.93, 1.56, 1.23, 1.22], "images_eV": [-0.63, -0.51, 0.27, -0.76, -0.88], "images_cell_moment_muB": [1.0, 1.0, 1.0, 1.0, 1.0]}, {"minimum_eV": -0.88, "height_A": 1.22, "nearest_neighbours_A": {"N": [1.91, 1.97, 2.18], "B": [1.99]}}, {"hop": "not climbed, as it looked far lower than the highest"}, {"minimum_eV": -0.82, "height_A": 0.45, "nearest_neighbours_A": {"N": [1.88, 1.98, 2.22], "B": [1.93, 2.25]}}, {"hop": "climbed", "top_eV": -0.35, "images_height_A": [0.45, -0.44, -0.98, -1.13, -1.19], "images_eV": [-0.82, -0.35, -0.49, -0.64, -0.67], "images_cell_moment_muB": [1.0, 1.0, 1.0, 1.0, 1.0]}, {"minimum_eV": -0.67, "height_A": -1.19, "nearest_neighbours_A": {"N": [1.91, 1.93], "B": [2.04, 2.38]}}, {"hop": "not climbed, as it looked far lower than the highest"}, {"minimum_eV": -6.26, "height_A": -1.97, "nearest_neighbours_A": {"N": [2.12], "B": [2.27, 2.29]}}, {"hop": "not climbed, as it looked far lower than the highest"}, {"minimum_eV": -6.26, "height_A": -1.97, "nearest_neighbours_A": {"N": [2.12], "B": [2.27, 2.29]}}, {"hop": "climbed", "top_eV": 0.47, "images_height_A": [-1.97, -1.99, -1.94, -1.73, -1.87, -2.14, -2.13, -2.07, -2.01], "images_eV": [-6.26, -6.21, -5.49, -0.35, -0.53, -0.63, -0.41, 0.47, 0.34], "images_cell_moment_muB": [1.0, 1.0, 1.0, 1.0, 1.0, 1.0, 1.0, 1.0, 1.0], "its_dips_relaxed": [{"minimum_eV": -0.64, "height_A": -2.14, "nearest_neighbours_A": {"B": [1.95, 1.98]}}]}, {"minimum_eV": 0.34, "height_A": -2.01, "nearest_neighbours_A": {"N": [2.23, 2.34], "B": [2.24, 2.31, 2.34]}}, {"hop": "climbed", "top_eV": 0.47, "images_height_A": [-2.01, -2.02, -2.07, -2.04, -2.15, -2.14, -2.14, -2.04, -1.77], "images_eV": [0.34, 0.35, 0.47, 0.06, -0.48, -0.63, -0.64, -0.61, -0.53], "images_cell_moment_muB": [1.0, 1.0, 1.0, 1.0, 1.0, 1.0, 1.0, 1.0, 1.0], "its_dips_relaxed": [{"minimum_eV": -0.64, "height_A": -2.14, "nearest_neighbours_A": {"B": [1.95, 1.98]}}]}, {"minimum_eV": -0.53, "height_A": -1.77, "nearest_neighbours_A": {"B": [1.89, 2.02, 2.32]}}, {"hop": "climbed", "top_eV": "at one of its ends", "images_height_A": [-1.77, -1.9, -2.03, -2.12, -2.14], "images_eV": [-0.53, -0.54, -0.6, -0.63, -0.64], "images_cell_moment_muB": [1.0, 1.0, 1.0, 1.0, 1.0]}, {"minimum_eV": -0.64, "height_A": -2.14, "nearest_neighbours_A": {"B": [1.95, 1.98]}}], "crosses_this_far_from_the_axis_A": 0.4, "higher_paths_tops_eV": [2.34, 2.37]}, "structures": {"about": "Cartesian positions in Å, from r²SCAN+rVV10, of the guest and of 24 of the sheet's atoms about its way.", "cell": [[14.996, 0.0, 0.0], [-7.498, 12.987, 0.0], [0.0, 0.0, 14.0]], "empty": ["B -0.38 -0.44 -0.41", "N 0.29 0.62 0.12", "B -1.72 2.45 0.18", "N -0.36 1.90 0.38", "N -1.79 3.93 0.28", "B 1.82 -3.98 -0.34", "B 0.43 -1.92 -0.59", "N 1.75 -2.51 -0.36", "B 1.76 0.66 0.34", "N 2.94 -0.26 0.14", "B 0.75 2.72 0.72", "N 1.98 1.99 0.79", "N 0.67 4.13 0.76", "B 2.96 -1.73 -0.09", "B 4.28 0.40 0.23", "B 3.22 2.64 0.67", "N -4.33 -0.40 -0.32", "N -3.21 -2.63 -0.62", "B -3.01 0.27 -0.32", "N -1.82 -0.55 -0.58", "N -2.97 1.72 -0.06", "B -0.67 -4.13 -0.63", "B -1.95 -1.98 -0.74", "N -0.71 -2.74 -0.86"], "landing_from_above": ["Rh 0.60 -0.97 1.42", "B -0.39 -0.42 -0.60", "N 0.27 0.65 0.00", "B -1.73 2.45 0.12", "N -0.36 1.90 0.31", "N -1.79 3.93 0.26", "B 1.82 -3.97 -0.28", "B 0.42 -1.89 -0.67", "N 1.75 -2.49 -0.33", "B 1.76 0.59 0.41", "N 2.99 -0.25 0.03", "B 0.75 2.70 0.73", "N 1.97 1.95 0.86", "N 0.66 4.11 0.78", "B 3.00 -1.71 -0.14", "B 4.30 0.41 0.15", "B 3.21 2.61 0.69", "N -4.33 -0.40 -0.38", "N -3.21 -2.64 -0.60", "B -3.02 0.27 -0.42", "N -1.85 -0.54 -0.72", "N -2.97 1.72 -0.14", "B -0.68 -4.12 -0.56", "B -1.97 -1.98 -0.79", "N -0.73 -2.74 -0.86"], "landing_from_below": ["Rh 0.61 -0.77 -2.56", "B -0.52 -0.17 -1.09", "N 0.25 0.57 -0.15", "B -1.74 2.43 0.07", "N -0.39 1.84 0.25", "N -1.80 3.91 0.23", "B 1.86 -4.00 -0.24", "B 0.58 -2.07 -1.06", "N 1.82 -2.57 -0.48", "B 1.73 0.61 0.07", "N 2.94 -0.28 -0.10", "B 0.72 2.66 0.57", "N 1.95 1.93 0.57", "N 0.66 4.07 0.67", "B 3.01 -1.76 -0.25", "B 4.28 0.39 0.04", "B 3.19 2.60 0.51", "N -4.36 -0.39 -0.34", "N -3.16 -2.59 -0.35", "B -3.07 0.29 -0.46", "N -1.92 -0.49 -0.85", "N -3.01 1.73 -0.20", "B -0.65 -4.05 -0.31", "B -1.94 -1.93 -0.68", "N -0.68 -2.68 -0.70"], "deepest_minimum": ["Rh -1.15 1.50 -2.01", "B -0.62 0.35 -0.11", "N 0.64 -0.37 -0.03", "B -1.88 2.54 -0.12", "N -0.62 1.81 0.02", "N -1.88 3.98 -0.04", "B 1.88 -3.97 0.00", "B 0.63 -1.81 -0.02", "N 1.88 -2.53 0.00", "B 1.88 0.35 -0.01", "N 3.13 -0.36 0.01", "B 0.64 2.54 -0.01", "N 1.88 1.80 0.00", "N 0.63 3.97 0.00", "B 3.13 -1.81 0.01", "B 4.38 0.36 0.02", "B 3.13 2.53 0.01", "N -4.38 -0.36 0.02", "N -3.13 -2.53 0.00", "B -3.13 0.36 -0.01", "N -1.88 -0.37 -0.03", "N -3.14 1.80 -0.03", "B -0.62 -3.97 -0.01", "B -1.88 -1.81 -0.02", "N -0.62 -2.53 -0.03"], "top_of_the_path": ["Rh -0.33 0.27 2.39", "B -0.39 -0.50 -0.15", "N 0.36 0.39 0.60", "B -1.78 2.49 0.42", "N -0.48 1.95 0.84", "N -1.82 3.96 0.35", "B 1.83 -3.97 -0.32", "B 0.45 -1.92 -0.51", "N 1.76 -2.50 -0.28", "B 1.83 0.59 0.64", "N 2.98 -0.29 0.32", "B 0.72 2.71 0.82", "N 1.98 1.99 0.85", "N 0.67 4.11 0.61", "B 2.98 -1.74 0.03", "B 4.31 0.39 0.30", "B 3.21 2.64 0.58", "N -4.32 -0.39 -0.25", "N -3.20 -2.61 -0.66", "B -3.01 0.28 -0.17", "N -1.81 -0.53 -0.45", "N -3.00 1.73 0.13", "B -0.66 -4.11 -0.70", "B -1.94 -1.94 -0.73", "N -0.70 -2.70 -0.87"]}, "run_times": ["relaxation with r²SCAN+rVV10 in our DFT code (2 atoms): 4 s on 8 vCPUs (AMD EPYC).", "starting structures, relaxed by the learned potential PET-MAD-S 1.6 (72 atoms): 128 s on 4 vCPUs (AMD EPYC).", "r²SCAN+rVV10 relaxations in our DFT code, with searches for lower electronic states, 35 runs (72 to 73 atoms): 30 to 373 s each on 16 vCPUs (AMD EPYC, Intel Xeon).", "a search for resting places and paths, by the learned potential PET-MAD-S 1.6 (73 atoms): 3,737 s on 8 vCPUs (AMD EPYC).", "r²SCAN+rVV10 climbing elastic band in our DFT code, with a search for lower electronic states at its top, 14 runs (73 atoms): 168 to 1,597 s each on 16 vCPUs (AMD EPYC).", "single points in our DFT code, with searches for lower electronic states, by r²SCAN+rVV10, rev-vdW-DF2, RPBE, 6 runs (1 to 73 atoms): 46 to 158 s each on 16 vCPUs (AMD EPYC).", "HSE06+rVV10 single point in our DFT code, started from r²SCAN+rVV10's, with searches for lower electronic states, 6 runs (1 to 73 atoms): 14 to 23 s each on one H200.", "single points in our DFT code, with searches for lower electronic states, by r²SCAN+rVV10 (72 atoms): 22 s on 16 vCPUs (AMD EPYC).", "r²SCAN+rVV10 relaxation of the solid metal in our DFT code (1 atoms): 10 s on 8 vCPUs (AMD EPYC)."]}